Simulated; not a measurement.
{"series": "HF splitting across the bonds of amorphous Zn₂SiO₄", "what_changes": "the bond", "about": "These values are gathered from the members' own records, and the series may have further members that aren't given here. A pair of members is compared in the methods that have both. The methods disagree on it if two put it in opposite orders, each by more than any stated margin, and it's otherwise too close to tell if one is within that margin. Signs are counted likewise. A percentage is null where the mean size is within the margin. Agreement between methods doesn't show that they're right.", "quantities": [{"quantity": "the lowest energy of reaction, in eV", "methods_and_checks": ["Plane-wave PAW DFT in VASP 6.6.1, at Γ, in periodic amorphous cells with no surface, which a learned potential quenched or annealed and DFT relaxed. The learned potential PET-MAD searched the bonds, and r²SCAN+rVV10 repeated a few. The other methods are single points at its structures. A molecule H–Y splits across a bond M–X, to give M–Y and X–H. It reacts, with no second one to help it, and energies have no zero-point term. A top is a path's highest saddle, and its barrier counts from the lowest minimum found before it, inside the film. A lowest value is among the few bonds that DFT repeated, and a typical one is a mean over about three near the potential's median. Energies over the free gas include the strain of making room in a cell of fixed volume, which a surface would spare, and which can outweigh the bonds' own energies in a dense film or for a large molecule. At a metal, Y usually ends among several cations, of which M is only one and needn't be the nearest, so a film's different bonds can give much the same products. In a silicate X may have no second Si, so that the reaction there cuts no bridge between two Si. These reactions missed our thin check against measurements: the lowest energies of reaction were about 1.1 eV (530%) too low, the measured ones lay between our lowest and typical ones, and one of three orders was wrong. In small molecules all four functionals put such tops about 0.2 eV (15%) under CCSD(T)'s, so their agreement doesn't bound the error. A typical value is also unsure by about 0.2 eV (11 to 27%), from the choice of bonds. In films with a metal, a harder search moved values by up to 0.4 eV (about half their size), and a large molecule's typical ones by far more."], "members": [{"member": "Si–O", "r²SCAN+rVV10": -1.14, "r²SCAN": -0.95, "rev-vdW-DF2": -0.88, "PBE0-D3(BJ)": -0.97}, {"member": "Zn–O", "note": "M and X stay bonded.", "r²SCAN+rVV10": -1.76, "r²SCAN": -1.58, "rev-vdW-DF2": -1.45, "PBE0-D3(BJ)": -1.6}], "agreement": {"margin": 0.1, "all methods": {"on_each_member's_sign": {"agree": 2, "disagree": 0}, "on_each_pair's_order": {"agree": 1, "disagree": 0}}, "r²SCAN against r²SCAN+rVV10": {"on_each_member's_sign": {"agree": 2, "disagree": 0}, "on_each_pair's_order": {"agree": 1, "disagree": 0}, "mean_difference": 0.185, "mean_absolute_difference_as_percent_of_the_mean_size": 12.8, "mean_absolute_difference_in_changes_between_members_as_percent_of_their_mean_size": 1.6}, "rev-vdW-DF2 against r²SCAN+rVV10": {"on_each_member's_sign": {"agree": 2, "disagree": 0}, "on_each_pair's_order": {"agree": 1, "disagree": 0}, "mean_difference": 0.285, "mean_absolute_difference_as_percent_of_the_mean_size": 19.7, "mean_absolute_difference_in_changes_between_members_as_percent_of_their_mean_size": 8.1}, "PBE0-D3(BJ) against r²SCAN+rVV10": {"on_each_member's_sign": {"agree": 2, "disagree": 0}, "on_each_pair's_order": {"agree": 1, "disagree": 0}, "mean_difference": 0.165, "mean_absolute_difference_as_percent_of_the_mean_size": 11.4, "mean_absolute_difference_in_changes_between_members_as_percent_of_their_mean_size": 1.6}}}, {"quantity": "a typical energy of reaction, in eV", "methods_and_checks": ["Plane-wave PAW DFT in VASP 6.6.1, at Γ, in periodic amorphous cells with no surface, which a learned potential quenched or annealed and DFT relaxed. The learned potential PET-MAD searched the bonds, and r²SCAN+rVV10 repeated a few. The other methods are single points at its structures. A molecule H–Y splits across a bond M–X, to give M–Y and X–H. It reacts, with no second one to help it, and energies have no zero-point term. A top is a path's highest saddle, and its barrier counts from the lowest minimum found before it, inside the film. A lowest value is among the few bonds that DFT repeated, and a typical one is a mean over about three near the potential's median. Energies over the free gas include the strain of making room in a cell of fixed volume, which a surface would spare, and which can outweigh the bonds' own energies in a dense film or for a large molecule. At a metal, Y usually ends among several cations, of which M is only one and needn't be the nearest, so a film's different bonds can give much the same products. In a silicate X may have no second Si, so that the reaction there cuts no bridge between two Si. These reactions missed our thin check against measurements: the lowest energies of reaction were about 1.1 eV (530%) too low, the measured ones lay between our lowest and typical ones, and one of three orders was wrong. In small molecules all four functionals put such tops about 0.2 eV (15%) under CCSD(T)'s, so their agreement doesn't bound the error. A typical value is also unsure by about 0.2 eV (11 to 27%), from the choice of bonds. In films with a metal, a harder search moved values by up to 0.4 eV (about half their size), and a large molecule's typical ones by far more."], "members": [{"member": "Si–O", "note": "It's over 3 bonds. The potential found a path of this reaction's own at only 13 of 24 random bonds. M and X stay bonded at 1 of them.", "r²SCAN+rVV10": -0.32, "r²SCAN": -0.13, "rev-vdW-DF2": 0.04, "PBE0-D3(BJ)": -0.14}, {"member": "Zn–O", "note": "It's over 3 bonds. The potential found a path of this reaction's own at only 15 of 24 random bonds. M and X stay bonded at 1 of them.", "r²SCAN+rVV10": 0.4, "r²SCAN": 0.61, "rev-vdW-DF2": 0.74, "PBE0-D3(BJ)": 0.66}], "agreement": {"margin": 0.1, "all methods": {"on_each_member's_sign": {"agree": 1, "disagree": 0, "too_close_to_tell": 1}, "on_each_pair's_order": {"agree": 1, "disagree": 0}}, "r²SCAN against r²SCAN+rVV10": {"on_each_member's_sign": {"agree": 2, "disagree": 0}, "on_each_pair's_order": {"agree": 1, "disagree": 0}, "mean_difference": 0.2, "mean_absolute_difference_as_percent_of_the_mean_size": 55.6, "mean_absolute_difference_in_changes_between_members_as_percent_of_their_mean_size": 2.8}, "rev-vdW-DF2 against r²SCAN+rVV10": {"on_each_member's_sign": {"agree": 1, "disagree": 0, "too_close_to_tell": 1}, "on_each_pair's_order": {"agree": 1, "disagree": 0}, "mean_difference": 0.35, "mean_absolute_difference_as_percent_of_the_mean_size": 97.2, "mean_absolute_difference_in_changes_between_members_as_percent_of_their_mean_size": 2.8}, "PBE0-D3(BJ) against r²SCAN+rVV10": {"on_each_member's_sign": {"agree": 2, "disagree": 0}, "on_each_pair's_order": {"agree": 1, "disagree": 0}, "mean_difference": 0.22, "mean_absolute_difference_as_percent_of_the_mean_size": 61.1, "mean_absolute_difference_in_changes_between_members_as_percent_of_their_mean_size": 11.1}}}]}